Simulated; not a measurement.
{"formula": "GaAsO3", "space_group": "R3m", "property": "relaxed structure and formation energy", "method": {"name": "r²SCAN", "program": "dft", "known_error": "On oxides and halides in our tests, it missed measured formation enthalpies by 0.07 eV per atom and volumes by 1% on average. Its competing phases and elements may have used any of our builds. Put on one zero, their energies agreed within 0.13 meV per atom in nine of ten, but about one magnetic run in fifty ended in another state."}, "notes": ["A learned potential took the relaxation's first steps, and DFT finished it. No distortion of lower symmetry was looked for, except any that an order of spins or orbitals brings, so the crystal may be unstable against one.", "The hull is built from a list of measured and predicted phases of these elements, in the same method. Most of those were relaxed by a learned potential and then loosely by DFT, which in a few left the potential's cell as it was.", "The formation energy is relative to α-Ga, black As (not its usual form) and O₂ molecules.", "The gap in r²SCAN is typically 20 to 30% too narrow, by our tests."], "caution": "Some of these results are doubtful; see the notes after them.", "values": {"formation_energy_eV_per_atom": -1.59, "energy_above_hull_meV_per_atom": 86, "cohesive_energy_eV_per_atom": 4.44, "band_gap_eV": 3.41, "gap_is_direct": false, "least_direct_gap_eV": 4.15, "density_g_per_cm3": 5.14, "volume_Å3_per_atom": 12.45, "magnetic_order": "none", "dimensions_of_bonding": 3, "is_polar": true, "nearest_neighbours_Å": {"As–O": 1.81, "Ga–O": 1.89}, "neighbours": {"Ga": "6 O (3 at 1.89 and 3 at 2.17 Å)", "As": "3 O at 1.81 Å [AsO₃ trigonal pyramid]", "O": "1 As at 1.81 Å and 2 Ga at 1.89 and 2.17 Å"}, "shortest_distances_of_other_pairs_Å": {"Ga–Ga": 3.97}, "lowest_mixture_of_other_formulas": [{"formula": "As2O3", "space_group": "P2_1/c", "share_of_atoms": 0.5, "formation_energy_eV_per_atom": -1.265, "structure_is_from": "the Materials Project"}, {"formula": "Ga2O3", "space_group": "C2/m", "share_of_atoms": 0.5, "formation_energy_eV_per_atom": -2.087, "structure_is_from": "the Materials Project"}], "energy_above_that_mixture_meV_per_atom": 86}, "structure": {"cell": {"a": 5.452, "c": 7.257}, "sites": [["Ga", "3a", 0, 0, 0], ["As", "3a", 0, 0, 0.3761], ["O", "9b", 0.1811, 0.8189, 0.8904]], "relaxed_in": "r²SCAN", "before_relaxation": {"source": "a calculated one from the Open Quantum Materials Database", "space_group": "R3m", "cell": {"a": 5.445, "c": 7.168}, "sites": [["Ga", "3a", 0, 0, 0], ["As", "3a", 0, 0, 0.3818], ["O", "9b", 0.181, 0.819, 0.8873]]}}, "notes_on_the_results": {"notes": ["In a separate calculation of its elastic constants at 0 K, a strain lowered the structure's energy, so it came out mechanically unstable. These values are for it undistorted.", "Through its 6 O, Ga shares a face with 1 As, and corners with 6 Ga (Ga–O–Ga 156°) and 3 As. Through its 3 O, As shares a face with 1 Ga, and corners with 3 Ga.", "Another structure of this formula, one built by analogy with a form of BiGaO₃, in space group Pcca, lies 41 meV per atom above the crystal.", "No moments survive from a start with parallel spins.", "The band gap is indirect, from the zone-boundary point k = (0, 0, 1.5) to Γ. The least direct gap lies at Γ. Here k is in the reciprocal axes of the conventional cell."]}, "run_times": {"relaxation_and_ground_state": ["The learned potential PET-MAD, first guess at the structure, which DFT may not use (5 atoms): 16 s on 4 vCPUs (AMD EPYC).", "r²SCAN single point, 2 runs (5 atoms): 7 s (175 k-points, spin-polarised) and 7 s (686 k-points) on 4 vCPUs (AMD EPYC).", "r²SCAN relaxation (5 atoms, 175 k-points, 5 steps): 8 s on 4 vCPUs (AMD EPYC).", "r²SCAN single point with band energies, 2 runs (5 atoms, 175 k-points): 5 s (bands at 98 k-points) and 6 s (bands at 6 k-points) on 4 vCPUs (AMD EPYC).", "Together these used 3.3 vCPU-minutes."]}}